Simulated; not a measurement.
{"formula": "Cs2Ni(NO3)4", "space_group": "P-1", "property": "surface energy and band edges", "of": {"face": "(0 0 1)", "termination": "O, with O at 0.85 Å and CsN at 0.95 Å beneath it as cut"}, "method": {"name": "r²SCAN+U (U = 2.4 eV on Ni) on a slab, with HSE06 for the band edges that are marked so", "program": "dft", "known_error": "Magnets with a gap are untested, and on ten faces of other crystals ionisation energies were on average 0.8 eV too low in r²SCAN and 0.4 eV off in HSE06, and up to 1.7 and 1.1 too low. No slab in those tests had a U."}, "notes": ["The slab was started in the crystal's magnetic order, and no other was tried at the face.", "The moments are sizes, for each element's outermost atoms, however deep those lie. Each is within a sphere whose radius is about 0.4 of its atom's shortest bond, so a change in that bond at the face changes the value by that alone.", "The cut breaks 13.0 Cs–O (3.14 to 3.38 Å) bonds per nm², for the two new faces together.", "With a U, the d or f electrons at a face may have several states, and no other was sought.", "The slab is bare and stoichiometric. A learned potential (PET-OMat) chose its cut and starting positions, from which r²SCAN+U relaxed it, with its middle held. A reconstruction may have been missed.", "The remaining notes are on the crystal's structure and ground state.", "In our tests on oxides of divalent Mn or Ni, the gap in r²SCAN with a U was mostly too narrow, by up to 1.8 eV.", "r²SCAN+U can choose the wrong magnetic order, or give one to a crystal that really has none."], "caution": "Some of these results are doubtful; see the notes after them.", "values": {"surface_energy_J_per_m2": 0.12, "ionisation_energy_eV": 6.42, "electron_affinity_eV": 2.88, "ionisation_energy_hse06_eV": 7.37, "electron_affinity_hse06_eV": 2.38, "gap_at_face_eV": 3.53, "tensile_surface_stress_averaged_over_directions_N_per_m": 0.0, "outer_atoms_move_out_from_slab_middle_A": {"O": -0.03}, "moment_within_spheres_of_topmost_atoms_μB": {"Ni": 1.68}, "their_moment_within_spheres_in_the_crystal_μB": {"Ni": 1.68}}, "structure": {"cell": {"a": 6.262, "b": 7.762, "c": 13.317, "alpha": 88.46, "beta": 78.64, "gamma": 72.3}, "sites": [["Cs", "2i", 0.159, 0.2208, 0.0966], ["Cs", "2i", 0.3502, 0.2973, 0.4208], ["Ni", "2i", 0.4392, 0.7645, 0.2356], ["N", "2i", 0.0053, 0.8731, 0.3766], ["N", "2i", 0.242, 0.4661, 0.7052], ["N", "2i", 0.3068, 0.6525, 0.0935], ["N", "2i", 0.3157, 0.9609, 0.8102], ["O", "2i", 0.0708, 0.7129, 0.4007], ["O", "2i", 0.0946, 0.5854, 0.6749], ["O", "2i", 0.129, 0.9302, 0.3024], ["O", "2i", 0.1755, 0.0188, 0.5785], ["O", "2i", 0.1809, 0.0669, 0.878], ["O", "2i", 0.2295, 0.4242, 0.7982], ["O", "2i", 0.2452, 0.5998, 0.0221], ["O", "2i", 0.3088, 0.8061, 0.7962], ["O", "2i", 0.3052, 0.5753, 0.1784], ["O", "2i", 0.3803, 0.7904, 0.0871], ["O", "2i", 0.4256, 0.3752, 0.6442], ["O", "2i", 0.476, 0.0086, 0.7505]], "relaxed_in": "r²SCAN+U (U = 2.4 eV on Ni)", "starting_structure": "a calculated one from the Materials Project", "slab": {"atoms": 76, "thickness_A": 26.1, "surface_cell": {"a": 6.26, "b": 7.76, "gamma": 72.3}}}, "ground_state": {"method": "r²SCAN+U", "program": "dft", "energy_above_hull_meV_per_atom": 0, "magnetic_order": "ferromagnetic", "kind_of_order_is_decided_in_this_method": false}, "notes_on_the_results": {"notes": ["The face is weakly bound and r²SCAN+U lacks long-range dispersion forces, so its surface energy may be too low.", "Another cut of this face gives 0.14 J/m².", "The remaining notes are on the crystal's structure and ground state.", "The magnetic order is undecided, since the lowest states are too close to rank with confidence."]}, "run_times": {"this_property": ["The learned potential PET-OMat, first guess at the structure, which DFT may not use (38 atoms): 21 s on 4 vCPUs (AMD EPYC).", "The learned potential PET-OMat, screening and relaxations of candidate slabs, 5 runs: from 3.3 min (at most 96 atoms, 1 face) to 20 min (at most 200 atoms, 9 faces) on 16 vCPUs (AMD EPYC), summing to 44 min.", "r²SCAN+U relaxation in a fixed cell, 10 runs (spin-polarised, cell with vacuum): from 38 s (38 atoms, 9 k-points, 5 steps) to 4.1 min (114 atoms, 6 k-points, 10 steps) on 16 vCPUs (AMD EPYC), summing to 22 min.", "r²SCAN+U single point, 18 runs (spin-polarised): from 15 s (38 atoms, 4 k-points, cell with vacuum) to 2.5 min (114 atoms, 8 k-points, cell with vacuum) on 16 vCPUs, summing to 17 min.", "r²SCAN+U single point with band energies, 7 runs (spin-polarised): from 14 s (38 atoms, 12 k-points, bands at 1 k-point) to 4.6 min (114 atoms, 8 k-points, bands at 17 k-points, cell with vacuum) on 16 vCPUs, summing to 18 min.", "HSE06 single point with band energies (38 atoms, 12 k-points, bands at 1 k-point, spin-polarised): 37 s on 32 vCPUs (Intel Xeon).", "HSE06 single point, 5 runs (spin-polarised, cell with vacuum): from 45 s (38 atoms, 4 k-points) to 3.8 min (76 atoms, 2 k-points) on 16 vCPUs, summing to 9.8 min.", "Together these used 30 vCPU-hours.", "These runs were for 5 cuts of its faces together."]}}